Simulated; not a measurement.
{"formula": "AgCuAl2S4", "space_group": "I-42m", "property": "point defect", "of": {"defect": "Ag on Cu's site"}, "method": {"name": "HSE06 supercell at one k-point, with the atoms held where r²SCAN left them after a search in PBEsol, and corrected for its size", "program": "VASP 6.6.1, with our DFT code for the band gap and the permittivities, and pydefect 0.10.1 for the correction"}, "notes": ["Charges from +2 to −2 were calculated, in a supercell of 48 atoms whose images lie 10.1 Å apart. There, at one mean-value k-point, away from Γ, VASP relaxed 14 defect structures with PBEsol, and then, with r²SCAN, the best at each charge that the defect held. A relaxation stops, often at its first step in the second functional, once it is predicted to gain under 4 meV more in the first or 8 meV in the second, and that gain is counted. One that runs out of steps may have up to 50 meV left. The size correction (after Kumagai and Oba) uses a static permittivity of 7.4 to 7.9 by axis.", "VASP then ran HSE06 on one of the defect's structures and on the perfect cell, with the atoms held. Those are the states that were stable in r²SCAN or might become so, with any other spin that lay lowest in PBEsol but that neither of the two could hold, and the hybrid hasn't tested any other charge. The valence-band top is the perfect cell's highest level, moved by r²SCAN's step from its k-point to the true top, and the gap of 2.6 eV is HSE06's by our DFT code.", "Where Ag has a partly filled d or f shell, its levels are less sure, since its structures and spins come from semilocal functionals, and a hybrid too can misplace such a shell.", "An electron that might trap itself beside it wasn't sought. Only the nearest neighbours are listed, so longer bonds may be left out.", "The remaining notes are on the crystal's structure and ground state.", "r²SCAN puts Cu's and Ag's filled d levels too high, so such a compound's gap is typically 0.6 to 1.1 eV too narrow, and can close."], "caution": "Some of these results are doubtful; see the notes after them.", "structure": {"cell": {"a": 5.307, "c": 11.192}, "sites": [["Ag", "2a", 0, 0, 0], ["Cu", "2b", 0, 0, 0.5], ["Al", "4d", 0, 0.5, 0.25], ["S", "8i", 0.2329, 0.2329, 0.3651]], "relaxed_in": "r²SCAN", "starting_structure": "a calculated one from the Alexandria database"}, "values": {"host_band_gap_eV": 2.58, "stable_charges": [0], "transition_levels": []}, "ground_state": {"method": "r²SCAN", "program": "our DFT code", "energy_above_hull_meV_per_atom": 39, "magnetic_order": "none"}, "notes_on_the_results": {"notes": ["The defect is neutral at every Fermi level, with no level found in the gap. No positive state was found to be stable in the gap. No negative state was found to be stable in the gap.", "Counting from the valence-band top, the study from r²SCAN's energies, in the same gap, has no level in the gap.", "At a charge of 0, it has 4 S at 2.48 Å, where Cu had 4 S at 2.31 Å.", "HSE06 often makes so wide a gap too narrow, by a few tenths of an eV or, in the widest, by over 2 eV, so levels may lie further from one edge or both than is given, and one just inside the true gap may be missed."], "on_the_method": {"known_error": "This sort of defect wasn't checked systematically, but donors' levels deeper than 0.1 eV were 0.3 eV from measured ones on average, and anion vacancies' 0.5 eV."}}, "run_times": {"this_property": ["Our DFT code, r²SCAN single point (8 atoms, 75 k-points): 5 s on 4 vCPUs (Intel Xeon 6975P-C).", "Our DFT code, HSE06 single point with band energies (8 atoms, 75 k-points, bands at 2 k-points): 33 s on 16 vCPUs (AMD EPYC).", "Our DFT code, r²SCAN single point with band energies (8 atoms, 147 k-points, bands at 4 k-points): 4 s on 4 vCPUs (Intel Xeon 6975P-C).", "Our DFT code, r²SCAN DFPT Γ-point phonons, permittivity and Born charges with their ground state (8 atoms, 5×5×5 k-mesh, further k-points of its own for the field's response): 32 s on 16 vCPUs (AMD EPYC).", "pydefect, finite-size charge corrections, 13 runs: 2 to 3 s each on 4 vCPUs (AMD EPYC), summing to 28 s.", "Its runs, timed or not, include those on the perfect crystal, and the semilocal search for the defect's structures."]}}